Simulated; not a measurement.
{"material": "amorphous Al₀.₈Mg₀.₂O₁.₄ on monolayer MoSe₂", "family": "amorphous insulators on monolayer channels", "design": {"channel": "MoSe2", "host": "Al", "guest": "Mg", "share": 0.2, "nitrogen": 0}, "what": "one periodic stack of amorphous Al₀.₈Mg₀.₂O₁.₄ and monolayer MoSe₂, with two interfaces", "formula": "Al48Mg12Mo12H8O88Se24", "method": "A stack is periodic, with one perfect trigonal prismatic sheet of 12 formula units between the two faces of a film of the insulator. The film was melted and quenched alone by the learned potential PET-MAD, with every mass set to 25 u, and four hydrogens on each face, which extra anions balance (two H₂O in an oxide). Restraints kept it within 21 Å, the anions apart, and each hydrogen on an anion near its face. That potential, with D3's dispersion, laid the sheet on the film and set the stack's height. Then r²SCAN+rVV10 relaxed its atoms for up to about eight steps at Γ, and r²SCAN at one other k-point lined up the sheet and the film's middle by the potentials at their atoms. The insulator's edges are medians over 6 cells of the glass alone, which PET-MAD quenched and r²SCAN relaxed. They are from PBE0 with 1/ε∞ of exact exchange, in one snapshot of PET-MAD's zero-point and 300 K vibrations. The sheet is cut from the 2H crystal, as r²SCAN+rVV10 relaxes that. Its edges are the free sheet's in HSE06, each moved as spin–orbit coupling moves r²SCAN's. The code is our DFT code, but for the crystal, the spin–orbit shifts and the glass's ε∞, which are VASP's.", "check_against_measurements": {"summary": "This method failed its check, against 20 barriers for holes by photoemission on MoS₂ and WS₂ of one or more layers. A change of insulator was 1.31 eV off (root mean square), where 0.5 was allowed and predicting no change gives 1.28. The values were 1.0 eV off, and the worst, one each of TiO₂ and ZnO, 2.5 eV. Three changes of channel on silica were 0.95 eV off, against 0.57. Six conduction edges by internal photoemission were from 0.4 eV too low to 1.4 eV too high. These figures are from before hydrogen was tethered to the anions in the melt. The channel's gap, which the barrier for electrons subtracts, is unchecked, as are the density, the permittivity and the bonds.", "properties": {}}, "caveats": ["The barriers rest on the dipoles of the film's faces, which the potential and the assumed amount of hydrogen set, and the standard errors leave that out. The potential feels no long-range field, and nothing keeps a film unpolarised. So a stack's barriers are for the film's middle, between faces whose own can differ by 2 eV. An insulator that is grown on a sheet may meet it quite differently, and its screening of the sheet's gap isn't included.", "A stack has a gap if r²SCAN gives it over 0.3 eV at its one k-point. The others are averaged in, and the mean is unsound if they are the majority.", "By our own rule, a cell is partly crystallised if its cations' strongest Bragg peak is over half a perfect crystal's. Glassy ones have 0.15 to 0.4 of it, and some lie between.", "The hybrid's gaps of these glasses can miss those of real films by about 2 eV either way. Silica's is 9.9 eV against a measured 8.9 (Afanas'ev and Stesmans, 2000).", "The quick quench leaves defects in some films, such as molecules of water, or silicon with under four anions."], "this_stack": {"electron_barrier_ev": 2.26, "hole_barrier_ev": 2.925, "r2scan_gap_at_one_k_point_ev": 2.007}, "mean_of_all_stacks": {"electron_barrier_ev": 2.07, "hole_barrier_ev": 3.113, "percent_with_a_gap": 100.0}, "partly_crystallised": false, "strongest_bragg_peak_of_the_cations": 0.185, "closest_pair_across_without_hydrogen": {"atoms": "Se–O", "angstrom": 3.07}, "hydrogens_on_no_anion": 0, "oxygens_with_two_or_more_hydrogens": 0, "quench_ps": 13.8, "structure_from_learned_potential": {"lattice_angstrom": [[11.46, 0.0, 0.0], [-5.73, 9.924, 0.0], [0.0, 0.0, 27.644]], "sites_fractional": [["Mo", 0.1653, 0.6552, 0.052], ["Se", 0.831, 0.3219, 0.9919], ["Se", 0.8323, 0.323, 0.1114], ["Mo", 0.3319, 0.989, 0.0522], ["Se", 0.999, 0.6555, 0.9921], ["Se", 0.9986, 0.6549, 0.1118], ["Mo", 0.1663, 0.155, 0.0513], ["Se", 0.8326, 0.8202, 0.993], ["Se", 0.8322, 0.8221, 0.1119], ["Mo", 0.3315, 0.4885, 0.0519], ["Se", 0.998, 0.1545, 0.9917], ["Se", 0.9994, 0.1547, 0.1103], ["Mo", 0.4986, 0.8224, 0.0524], ["Se", 0.1654, 0.489, 0.9919], ["Se", 0.164, 0.4876, 0.1115], ["Mo", 0.4981, 0.3217, 0.0522], ["Se", 0.1658, 0.9879, 0.9919], ["Se", 0.1658, 0.9898, 0.1119], ["Mo", 0.665, 0.6544, 0.0523], ["Se", 0.3329, 0.3228, 0.9919], ["Se", 0.3309, 0.3218, 0.1115], ["Mo", 0.8313, 0.9878, 0.0518], ["Se", 0.4993, 0.6561, 0.9922], ["Se", 0.498, 0.6548, 0.112], ["Mo", 0.6651, 0.1563, 0.0524], ["Se", 0.3325, 0.8223, 0.9924], ["Se", 0.3313, 0.822, 0.112], ["Mo", 0.8317, 0.4885, 0.0518], ["Se", 0.4987, 0.1555, 0.9923], ["Se", 0.4983, 0.1556, 0.1121], ["Mo", 0.0001, 0.8223, 0.0523], ["Se", 0.6643, 0.4876, 0.9924], ["Se", 0.6653, 0.4881, 0.112], ["Mo", 0.998, 0.3222, 0.0515], ["Se", 0.6642, 0.9896, 0.9929], ["Se", 0.6661, 0.9897, 0.1121], ["O", 0.2597, 0.4027, 0.3512], ["Al", 0.9158, 0.7185, 0.7995], ["O", 0.7767, 0.7672, 0.6201], ["O", 0.0808, 0.1598, 0.5351], ["O", 0.0824, 0.6798, 0.4588], ["Al", 0.5022, 0.0117, 0.393], ["O", 0.2683, 0.2127, 0.6256], ["Al", 0.6103, 0.9063, 0.7982], ["Al", 0.1251, 0.8359, 0.6061], ["O", 0.4889, 0.4725, 0.8305], ["O", 0.5742, 0.9341, 0.4258], ["O", 0.462, 0.1104, 0.572], ["O", 0.0408, 0.1325, 0.397], ["O", 0.1314, 0.3451, 0.7099], ["O", 0.4987, 0.3573, 0.7466], ["O", 0.1838, 0.5202, 0.417], ["O", 0.4618, 0.1162, 0.7655], ["O", 0.3011, 0.8888, 0.6131], ["Al", 0.7816, 0.5982, 0.3606], ["Al", 0.9182, 0.9444, 0.7775], ["Al", 0.3728, 0.133, 0.4586], ["O", 0.535, 0.6005, 0.5491], ["Al", 0.289, 0.5671, 0.3663], ["Al", 0.4181, 0.5629, 0.606], ["O", 0.2816, 0.1941, 0.8167], ["O", 0.9621, 0.9316, 0.3211], ["O", 0.0617, 0.6783, 0.5804], ["Al", 0.4483, 0.3079, 0.8103], ["Al", 0.0576, 0.8487, 0.3376], ["O", 0.6607, 0.8718, 0.6787], ["Al", 0.5747, 0.2593, 0.5423], ["O", 0.5537, 0.9246, 0.5316], ["Al", 0.7061, 0.874, 0.6138], ["O", 0.199, 0.8734, 0.3068], ["Al", 0.1957, 0.8387, 0.437], ["O", 0.7445, 0.8861, 0.7674], ["Al", 0.7845, 0.315, 0.3485], ["O", 0.0416, 0.8148, 0.6649], ["Al", 0.4455, 0.9623, 0.7408], ["O", 0.6956, 0.152, 0.3765], ["Al", 0.7904, 0.748, 0.4689], ["O", 0.1461, 0.5698, 0.7263], ["Al", 0.1393, 0.9062, 0.7164], ["O", 0.8895, 0.2266, 0.5638], ["O", 0.4974, 0.958, 0.3277], ["O", 0.8388, 0.3676, 0.4539], ["O", 0.2366, 0.1516, 0.4443], ["O", 0.9351, 0.931, 0.4706], ["Mg", 0.6541, 0.3178, 0.4336], ["O", 0.6825, 0.2026, 0.5233], ["Mg", 0.2386, 0.7143, 0.7726], ["Mg", 0.005, 0.4999, 0.4257], ["Al", 0.9394, 0.2839, 0.2672], ["O", 0.6372, 0.0431, 0.7504], ["O", 0.2335, 0.0855, 0.7137], ["O", 0.4391, 0.8284, 0.7768], ["Al", 0.1584, 0.3374, 0.5309], ["Al", 0.775, 0.8444, 0.3186], ["O", 0.225, 0.653, 0.3274], ["Mg", 0.2161, 0.301, 0.4153], ["O", 0.7758, 0.2151, 0.2936], ["O", 0.2627, 0.8678, 0.7327], ["Al", 0.1194, 0.1111, 0.5927], ["O", 0.9594, 0.6656, 0.3355], ["O", 0.2806, 0.3992, 0.4781], ["O", 0.8431, 0.1859, 0.6904], ["Al", 0.6778, 0.0373, 0.6854], ["O", 0.5228, 0.7613, 0.5996], ["Al", 0.9579, 0.2219, 0.7376], ["O", 0.2961, 0.9635, 0.4814], ["O", 0.7203, 0.6305, 0.8874], ["O", 0.2984, 0.5938, 0.6421], ["Mg", 0.6282, 0.1754, 0.8055], ["O", 0.4982, 0.2847, 0.4887], ["Al", 0.6255, 0.531, 0.7427], ["O", 0.0858, 0.4309, 0.5077], ["O", 0.7638, 0.9253, 0.899], ["O", 0.9584, 0.4309, 0.3561], ["Mg", 0.3938, 0.79, 0.6387], ["O", 0.7504, 0.5697, 0.7922], ["O", 0.5364, 0.6216, 0.7496], ["Al", 0.5476, 0.7606, 0.5299], ["Mg", 0.4372, 0.4192, 0.521], ["Al", 0.2432, 0.5371, 0.4754], ["O", 0.9843, 0.3297, 0.7853], ["O", 0.5537, 0.3797, 0.5753], ["O", 0.7918, 0.9935, 0.3539], ["Al", 0.8688, 0.321, 0.5134], ["Al", 0.3155, 0.8387, 0.3318], ["O", 0.723, 0.679, 0.3215], ["Al", 0.9142, 0.0353, 0.5141], ["Al", 0.6673, 0.7661, 0.7207], ["Mg", 0.1456, 0.1845, 0.6869], ["O", 0.7157, 0.4175, 0.3659], ["O", 0.4941, 0.9825, 0.6749], ["Al", 0.9038, 0.2107, 0.6265], ["O", 0.6962, 0.915, 0.2779], ["Al", 0.1469, 0.4886, 0.6717], ["O", 0.476, 0.2112, 0.6626], ["Al", 0.4554, 0.6016, 0.8076], ["O", 0.0234, 0.2214, 0.301], ["O", 0.1004, 0.8984, 0.4004], ["Mg", 0.6991, 0.5936, 0.5763], ["Al", 0.0438, 0.574, 0.3197], ["Al", 0.6543, 0.5001, 0.8478], ["O", 0.0404, 0.6711, 0.8096], ["O", 0.1043, 0.9584, 0.5795], ["Al", 0.4097, 0.1903, 0.7214], ["O", 0.9983, 0.4153, 0.6354], ["Al", 0.4424, 0.3295, 0.6262], ["O", 0.8847, 0.8391, 0.8311], ["O", 0.3922, 0.6906, 0.4875], ["O", 0.8663, 0.4514, 0.5475], ["O", 0.0128, 0.1399, 0.633], ["O", 0.0044, 0.4716, 0.2654], ["O", 0.4853, 0.1463, 0.4136], ["Al", 0.4301, 0.0568, 0.6309], ["Al", 0.9735, 0.0889, 0.3398], ["O", 0.4507, 0.6719, 0.3841], ["O", 0.9433, 0.2654, 0.206], ["O", 0.3242, 0.8671, 0.3949], ["O", 0.292, 0.4191, 0.571], ["O", 0.7968, 0.6721, 0.416], ["O", 0.8254, 0.5572, 0.6319], ["Al", 0.7321, 0.7806, 0.8677], ["O", 0.6492, 0.0381, 0.8418], ["Mg", 0.3949, 0.9415, 0.535], ["O", 0.4837, 0.4889, 0.647], ["Al", 0.1456, 0.4467, 0.7656], ["O", 0.9994, 0.8526, 0.7562], ["Al", 0.6795, 0.0441, 0.3202], ["Al", 0.513, 0.764, 0.436], ["O", 0.8371, 0.1162, 0.4852], ["O", 0.752, 0.6726, 0.7092], ["Al", 0.8589, 0.7091, 0.6571], ["O", 0.6444, 0.769, 0.4727], ["O", 0.7173, 0.0523, 0.619], ["O", 0.7801, 0.9407, 0.5545], ["O", 0.5801, 0.7539, 0.8365], ["O", 0.2839, 0.5482, 0.8017], ["O", 0.9983, 0.0959, 0.7475], ["Al", 0.0738, 0.0195, 0.4307], ["O", 0.598, 0.3239, 0.8378], ["Al", 0.7168, 0.07, 0.5454], ["Mg", 0.7653, 0.0625, 0.4221], ["O", 0.8116, 0.6671, 0.518], ["Mg", 0.9605, 0.6326, 0.5157], ["Al", 0.9387, 0.516, 0.6035], ["H", 0.1876, 0.347, 0.3284], ["H", 0.032, 0.5027, 0.2328], ["H", 0.6505, 0.877, 0.2479], ["H", 0.9808, 0.2142, 0.1926], ["H", 0.8477, 0.9762, 0.9159], ["H", 0.0035, 0.5786, 0.8194], ["H", 0.6827, 0.0238, 0.8723], ["H", 0.2476, 0.1045, 0.8047]]}, "structure_after_r2scan": {"lattice_angstrom": [[11.46, 0.0, 0.0], [-5.73, 9.924, 0.0], [0.0, 0.0, 27.644]], "sites_fractional": [["Mo", 0.1398, 0.6235, 0.0499], ["Se", 0.8057, 0.2899, 0.9897], ["Se", 0.8064, 0.2912, 0.11], ["Mo", 0.3064, 0.9569, 0.05], ["Se", 0.9731, 0.6241, 0.9898], ["Se", 0.9729, 0.6229, 0.1101], ["Mo", 0.1407, 0.1236, 0.0497], ["Se", 0.807, 0.7903, 0.9909], ["Se", 0.8061, 0.7897, 0.1104], ["Mo", 0.3063, 0.457, 0.0498], ["Se", 0.9729, 0.1235, 0.9903], ["Se", 0.9738, 0.1236, 0.1093], ["Mo", 0.473, 0.7904, 0.0503], ["Se", 0.1396, 0.4572, 0.9896], ["Se", 0.1396, 0.457, 0.11], ["Mo", 0.4729, 0.2902, 0.05], ["Se", 0.1398, 0.9564, 0.9898], ["Se", 0.1404, 0.9575, 0.1102], ["Mo", 0.6398, 0.6231, 0.05], ["Se", 0.3069, 0.2905, 0.9896], ["Se", 0.3063, 0.2905, 0.11], ["Mo", 0.8055, 0.9563, 0.0503], ["Se", 0.4737, 0.6243, 0.9897], ["Se", 0.4728, 0.6231, 0.1101], ["Mo", 0.6396, 0.1241, 0.0503], ["Se", 0.3068, 0.7904, 0.9899], ["Se", 0.306, 0.7901, 0.1102], ["Mo", 0.8059, 0.4568, 0.0497], ["Se", 0.4732, 0.1236, 0.9899], ["Se", 0.4728, 0.1238, 0.1103], ["Mo", 0.9736, 0.7905, 0.0504], ["Se", 0.639, 0.4564, 0.9897], ["Se", 0.6397, 0.4565, 0.1101], ["Mo", 0.9728, 0.2911, 0.0499], ["Se", 0.6389, 0.9573, 0.9905], ["Se", 0.6395, 0.9572, 0.1106], ["O", 0.2635, 0.4098, 0.3516], ["Al", 0.9232, 0.7252, 0.7999], ["O", 0.7815, 0.775, 0.6213], ["O", 0.0861, 0.1668, 0.5349], ["O", 0.0887, 0.688, 0.4597], ["Al", 0.5072, 0.0175, 0.3929], ["O", 0.2744, 0.219, 0.6252], ["Al", 0.6175, 0.9149, 0.799], ["Al", 0.1311, 0.8448, 0.6069], ["O", 0.4953, 0.4812, 0.8309], ["O", 0.5792, 0.9399, 0.4255], ["O", 0.4687, 0.1179, 0.5727], ["O", 0.0461, 0.1385, 0.3969], ["O", 0.1379, 0.3525, 0.7102], ["O", 0.5025, 0.3647, 0.7479], ["O", 0.1892, 0.5306, 0.417], ["O", 0.4684, 0.1238, 0.7661], ["O", 0.3067, 0.898, 0.6147], ["Al", 0.787, 0.604, 0.3606], ["Al", 0.9246, 0.9502, 0.7776], ["Al", 0.3792, 0.1406, 0.4587], ["O", 0.5409, 0.6085, 0.5496], ["Al", 0.2943, 0.5749, 0.3664], ["Al", 0.4232, 0.5706, 0.6064], ["O", 0.2885, 0.1994, 0.8202], ["O", 0.9665, 0.9368, 0.3211], ["O", 0.0686, 0.6869, 0.5813], ["Al", 0.4535, 0.3156, 0.8119], ["Al", 0.0631, 0.855, 0.3377], ["O", 0.6652, 0.8798, 0.6795], ["Al", 0.5804, 0.2668, 0.5428], ["O", 0.5611, 0.9329, 0.5314], ["Al", 0.7111, 0.882, 0.6145], ["O", 0.2051, 0.8824, 0.3067], ["Al", 0.2019, 0.846, 0.4371], ["O", 0.751, 0.8943, 0.7681], ["Al", 0.7904, 0.3211, 0.3484], ["O", 0.0475, 0.824, 0.6654], ["Al", 0.4531, 0.9705, 0.7416], ["O", 0.7023, 0.1589, 0.3767], ["Al", 0.796, 0.7544, 0.469], ["O", 0.1515, 0.5765, 0.7268], ["Al", 0.147, 0.9144, 0.717], ["O", 0.8962, 0.2357, 0.564], ["O", 0.5031, 0.9656, 0.3276], ["O", 0.8461, 0.3749, 0.4544], ["O", 0.2429, 0.1586, 0.4439], ["O", 0.941, 0.9366, 0.4705], ["Mg", 0.6613, 0.3227, 0.4338], ["O", 0.6893, 0.2116, 0.5235], ["Mg", 0.246, 0.7215, 0.7731], ["Mg", 0.0099, 0.5088, 0.4257], ["Al", 0.9436, 0.2893, 0.2666], ["O", 0.6448, 0.0518, 0.7512], ["O", 0.2408, 0.0935, 0.7141], ["O", 0.4466, 0.8362, 0.7774], ["Al", 0.1626, 0.3447, 0.5312], ["Al", 0.7794, 0.8498, 0.319], ["O", 0.2306, 0.6602, 0.3271], ["Mg", 0.2207, 0.3075, 0.4153], ["O", 0.7805, 0.2216, 0.2935], ["O", 0.2704, 0.8755, 0.7331], ["Al", 0.1251, 0.1185, 0.5926], ["O", 0.9656, 0.6717, 0.3357], ["O", 0.2843, 0.4067, 0.478], ["O", 0.85, 0.194, 0.6908], ["Al", 0.6844, 0.0464, 0.6862], ["O", 0.528, 0.7693, 0.6], ["Al", 0.9642, 0.2279, 0.7379], ["O", 0.3032, 0.9711, 0.4814], ["O", 0.7252, 0.6376, 0.8886], ["O", 0.3039, 0.6017, 0.6425], ["Mg", 0.6333, 0.1836, 0.807], ["O", 0.5032, 0.2916, 0.4892], ["Al", 0.6309, 0.5387, 0.7442], ["O", 0.0903, 0.4385, 0.5079], ["O", 0.7763, 0.9365, 0.898], ["O", 0.9641, 0.4367, 0.3559], ["Mg", 0.3994, 0.798, 0.6398], ["O", 0.7565, 0.5769, 0.7931], ["O", 0.5423, 0.6301, 0.7508], ["Al", 0.5544, 0.7688, 0.5303], ["Mg", 0.4423, 0.4278, 0.5211], ["Al", 0.2476, 0.5451, 0.4755], ["O", 0.9912, 0.3347, 0.7859], ["O", 0.5596, 0.3873, 0.5756], ["O", 0.7968, 0.9991, 0.3541], ["Al", 0.8763, 0.3325, 0.5144], ["Al", 0.321, 0.8464, 0.3314], ["O", 0.7279, 0.6842, 0.3215], ["Al", 0.9199, 0.0396, 0.5144], ["Al", 0.6726, 0.7739, 0.7214], ["Mg", 0.1515, 0.1908, 0.6871], ["O", 0.7218, 0.4234, 0.3659], ["O", 0.5014, 0.9925, 0.6757], ["Al", 0.9091, 0.2171, 0.6266], ["O", 0.7014, 0.9211, 0.2782], ["Al", 0.1527, 0.4958, 0.6722], ["O", 0.483, 0.2206, 0.6633], ["Al", 0.4613, 0.6107, 0.8086], ["O", 0.0265, 0.2263, 0.3008], ["O", 0.1064, 0.9052, 0.4004], ["Mg", 0.7052, 0.6018, 0.5771], ["Al", 0.0491, 0.5796, 0.3194], ["Al", 0.6602, 0.5073, 0.8489], ["O", 0.0489, 0.6806, 0.8113], ["O", 0.1084, 0.9651, 0.5793], ["Al", 0.4166, 0.1985, 0.7222], ["O", 0.0041, 0.4235, 0.6359], ["Al", 0.4482, 0.337, 0.6265], ["O", 0.8904, 0.8447, 0.831], ["O", 0.3979, 0.6976, 0.4878], ["O", 0.8722, 0.4614, 0.5484], ["O", 0.0188, 0.1469, 0.6331], ["O", 0.0099, 0.4769, 0.265], ["O", 0.4916, 0.1522, 0.4141], ["Al", 0.4366, 0.0657, 0.6319], ["Al", 0.9785, 0.0946, 0.3397], ["O", 0.4562, 0.6771, 0.3847], ["O", 0.9453, 0.2674, 0.2053], ["O", 0.3289, 0.8733, 0.3947], ["O", 0.2963, 0.4273, 0.5711], ["O", 0.802, 0.6778, 0.4161], ["O", 0.8318, 0.5658, 0.6329], ["Al", 0.7395, 0.7883, 0.8679], ["O", 0.6536, 0.0455, 0.8428], ["Mg", 0.4027, 0.9501, 0.5353], ["O", 0.4881, 0.4959, 0.6472], ["Al", 0.1512, 0.454, 0.7663], ["O", 0.0074, 0.8594, 0.7568], ["Al", 0.6853, 0.0507, 0.3202], ["Al", 0.5184, 0.7703, 0.4364], ["O", 0.8408, 0.1188, 0.4857], ["O", 0.7572, 0.6801, 0.7102], ["Al", 0.8644, 0.7172, 0.6582], ["O", 0.6505, 0.7762, 0.4728], ["O", 0.7243, 0.0607, 0.6195], ["O", 0.7864, 0.9475, 0.5552], ["O", 0.5865, 0.7622, 0.8376], ["O", 0.2897, 0.5567, 0.8024], ["O", 0.0044, 0.1017, 0.7475], ["Al", 0.0799, 0.0261, 0.4307], ["O", 0.6033, 0.3314, 0.839], ["Al", 0.7246, 0.0784, 0.5447], ["Mg", 0.7701, 0.0683, 0.4226], ["O", 0.8171, 0.6754, 0.5186], ["Mg", 0.9668, 0.6423, 0.5166], ["Al", 0.945, 0.525, 0.6045], ["H", 0.1927, 0.3547, 0.3283], ["H", 0.0349, 0.5089, 0.2323], ["H", 0.6533, 0.8819, 0.2487], ["H", 0.9765, 0.2098, 0.1928], ["H", 0.866, 0.9937, 0.91], ["H", 0.0157, 0.5931, 0.8258], ["H", 0.6875, 0.032, 0.8733], ["H", 0.2555, 0.1063, 0.8131]]}, "definitions": "The barrier for holes is the channel's valence edge less the insulator's, and that for electrons is the insulator's conduction edge less the channel's. By our own rule, the glass's valence edge passes over one filled level for every 20 anions, which in oxides usually puts it 0.2 to 0.7 eV under the highest, and with nitrogen can put it further. Its conduction edge passes over up to as many empty levels that are spread over fewer than ten atoms.", "run_times": ["r²SCAN and HSE06 on the channel in our DFT code, 2 runs (3 to 12 atoms): 10 to 58 s each on 16 vCPUs (AMD EPYC).", "melt, quench and vibrations of the glass with PET-MAD, 6 runs (120 atoms): 1,024 to 1,135 s each on 4 vCPUs (Intel Xeon).", "r²SCAN relaxation of the glass in our DFT code, 6 runs (120 atoms): 125 to 513 s each on 16 vCPUs (AMD EPYC, Intel Xeon).", "levels of the glass in our DFT code, once with HSE06 and twice with dielectric-dependent PBE0, 6 runs (120 atoms): 179 to 343 s each on 16 vCPUs (AMD EPYC, Intel Xeon).", "melt and quench of the film with PET-MAD, 16 runs (156 atoms): 2,537 to 3,203 s each on 4 vCPUs (AMD EPYC).", "relaxation of the sheet on the film with PET-MAD and D3, 16 runs (192 atoms): 415 to 857 s each on 4 vCPUs (AMD EPYC).", "r²SCAN+rVV10 relaxation of the stack in our DFT code, 16 runs (192 atoms): 64 to 201 s each on 16 vCPUs (AMD EPYC, Intel Xeon)."]}